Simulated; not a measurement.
{"formula": "Ga2SiS", "space_group": "I-42d", "property": "point defect", "of": {"defect": "interstitial H"}, "method": {"name": "DD-RSH-CAM supercell at one k-point, with the atoms held where r²SCAN left them after a search in PBEsol, and corrected for its size", "program": "VASP 6.6.1, with our DFT code for the band gap and the permittivities, and pydefect 0.10.1 for the correction", "known_error": "Hydrogen's levels were 0.13 eV from measured ones on average in eight semiconductors."}, "notes": ["Charges from +1 to −1 were calculated, in a supercell of 48 atoms whose images lie 10.4 Å apart. There, at one mean-value k-point, away from Γ, VASP relaxed twelve defect structures with PBEsol, and then, with r²SCAN, the best at each charge that the defect held. A relaxation stops, often at its first step in the second functional, once it is predicted to gain under 4 meV more in the first or 8 meV in the second, and that gain is counted. One that runs out of steps may have up to 50 meV left. The size correction (after Kumagai and Oba) uses a static permittivity of 13.5 to 14.8 by axis.", "VASP then ran DD-RSH-CAM on four of the defect's structures and on the perfect cell, with the atoms held. Those are the states that were stable in r²SCAN or might become so, and the hybrid hasn't tested any other charge. The valence-band top is the perfect cell's highest level, moved by r²SCAN's step from its k-point to the true top, and the gap of 2.1 eV is DD-RSH-CAM's by our DFT code. DD-RSH-CAM's share of exact exchange falls from 100% at short range to 10% at long range, which is the inverse of the crystal's electronic permittivity, and is half way between at 0.4 Å.", "Only its likeliest places were calculated, so a lower one may have been missed. Only the nearest neighbours are listed, so longer bonds may be left out.", "The remaining notes are on the crystal's structure and ground state.", "The gap in r²SCAN is typically 20 to 30% too narrow, by our tests."], "values": {"host_band_gap_eV": 2.12, "stable_charges": [1, -1], "transition_levels": [{"charges": "+1/-1", "above_valence_band_eV": 1.39, "below_conduction_band_eV": 0.73}]}, "structure": {"cell": {"a": 5.536, "c": 11.236}, "sites": [["Ga", "8d", 0.2392, 0.25, 0.125], ["Si", "4a", 0, 0, 0], ["S", "4b", 0, 0, 0.5]], "relaxed_in": "r²SCAN", "starting_structure": "a calculated one from the Alexandria database"}, "ground_state": {"method": "r²SCAN", "program": "our DFT code", "energy_above_hull_meV_per_atom": 51, "magnetic_order": "none"}, "notes_on_the_results": {"notes": ["As the Fermi level rises through the gap, the defect's charge goes from +1 to −1. (+1/−1) lies 1.39 eV above the valence-band top and 0.73 eV below the conduction-band bottom. It takes more than one electron at once (negative U), and there the charge 0 lies 0.52 eV higher.", "Counting from the valence-band top, the study from r²SCAN's energies, in HSE06's gap of 2.1 eV, has (+1/−1) at 1.31 eV. That puts (+1/−1) 0.81 eV below HSE06's conduction-band bottom.", "At a charge of +1, it has 1 Si at 1.55 Å and 1 Ga at 1.71 Å. At a charge of −1, it has 2 Ga at 1.70 to 1.89 Å."]}, "run_times": {"this_property": ["Our DFT code, r²SCAN DFPT permittivity and Born charges with their ground state (8 atoms, 5×5×5 k-mesh, 9×9×9 k-mesh for the density and further k-points of its own for the field's response): 36 s on 16 vCPUs (AMD EPYC).", "Our DFT code, RPA@r²SCAN dielectric matrix at one q-point with its ground state (8 atoms, 4 k-points, 718 empty bands, 150 eV screening cutoff): 14 s on 16 vCPUs (AMD EPYC).", "Our DFT code, DD-RSH-CAM single point (8 atoms, 75 k-points): 25 s on 16 vCPUs (AMD EPYC).", "Our DFT code, DD-RSH-CAM's screened stand-in single point with band energies (8 atoms, 75 k-points, bands at 2 k-points): 42 s on 16 vCPUs (AMD EPYC).", "Our DFT code, r²SCAN single point (8 atoms, 75 k-points): 6 s on 4 vCPUs (AMD EPYC).", "Our DFT code, HSE06 single point with band energies (8 atoms, 75 k-points, bands at 2 k-points): 42 s on 16 vCPUs (AMD EPYC).", "Our DFT code, r²SCAN single point with band energies (8 atoms, 147 k-points, bands at 4 k-points): 6 s on 4 vCPUs (Intel Xeon 6975P-C).", "Our DFT code, r²SCAN DFPT Γ-point phonons, permittivity and Born charges with their ground state (8 atoms, 5×5×5 k-mesh, 9×9×9 k-mesh for the density and further k-points of its own for the field's response): 46 s on 16 vCPUs (AMD EPYC).", "pydefect, finite-size charge corrections, 17 runs: 2 to 3 s each on 4 vCPUs, summing to 40 s.", "Its runs, timed or not, include those on the perfect crystal, and the semilocal search for the defect's structures."]}}